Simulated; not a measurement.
{"formula": "Ca7NbSi2N9", "space_group": "P2_1/m", "property": "spin–orbit splittings at the band edges", "method": {"name": "r²SCAN with spin–orbit coupling", "program": "dft", "known_error": "In our tests on 11 semiconductors with no atom heavier than tellurium, r²SCAN's split-off energies were typically 5% under the measured ones (in Carrier and Wei, arXiv:cond-mat/0403409), while its gaps are usually too narrow, and its spin splittings have had only one test against measurement (Sakano et al., arXiv:1205.3005)."}, "notes": ["The bands, and so the gap, were made self-consistent with spin–orbit coupling, with no atom moved.", "The crystal has an inversion, which with time reversal keeps every level twofold, so no band's spins are split.", "Coordinates of k are in the reciprocal axes of the conventional cell.", "The remaining notes are on the crystal's structure and ground state.", "The gap in r²SCAN is typically 20 to 30% too narrow, by our tests."], "values": {"r²SCAN_gap_without_the_coupling_eV": 2.41, "r²SCAN_gap_with_the_coupling_eV": 2.41, "valence_top_at": "near k = (0.18, 0, 0.17)", "conduction_bottom_at": "Γ", "valence_spin_splitting_meV": 0, "valence_spin_splitting_coefficient_α_eV_Å": 0, "conduction_spin_splitting_meV": 0, "conduction_spin_splitting_coefficient_α_eV_Å": 0}, "structure": {"cell": {"a": 6.022, "b": 9.885, "c": 8.964, "beta": 92}, "sites": [["Ca", "2e", 0.0902, 0.25, 0.1987], ["Ca", "4f", 0.0691, 0.5781, 0.1691], ["Ca", "4f", 0.2488, 0.078, 0.5049], ["Ca", "4f", 0.4321, 0.5558, 0.8336], ["Nb", "2e", 0.7204, 0.25, 0.438], ["Si", "2e", 0.324, 0.25, 0.938], ["Si", "2e", 0.5411, 0.25, 0.7223], ["N", "2e", 0.2467, 0.25, 0.7412], ["N", "2e", 0.4431, 0.25, 0.3332], ["N", "2e", 0.62, 0.25, 0.9158], ["N", "4f", 0.1155, 0.5986, 0.6575], ["N", "4f", 0.2327, 0.1007, 0.0181], ["N", "4f", 0.3664, 0.6098, 0.3695]], "relaxed_in": "r²SCAN", "starting_structure": "a calculated one from the Materials Project"}, "ground_state": {"method": "r²SCAN", "program": "dft", "energy_above_hull_meV_per_atom": 0, "magnetic_order": "none"}, "notes_on_the_results": {"notes": ["Without the coupling, neither edge is a threefold level that lies clear of the other bands, so no split-off energy is given."]}, "run_times": {"this_property": ["r²SCAN+SOC single point with band energies (38 atoms, 24 k-points, with a search for the band edges over many further k-points): 45 s on 16 vCPUs (AMD EPYC)."]}}